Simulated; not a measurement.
{"formula": "SrAuO2", "space_group": "C2/m", "property": "effective masses", "method": {"name": "r²SCAN without spin–orbit coupling or phonons, as the bare bands' conductivity masses, averaged over each edge's carriers at 300 K", "program": "The DFT code and BoltzTraP2 26.3.1", "known_error": "We have no test on the edges of a gap that may lie between d levels, whose masses depend strongly on the functional."}, "notes": ["A carrier's mass is the harmonic mean over directions.", "The distance to the next band is the least at one k-point, among the states within 0.1 eV of the edge.", "Spin–orbit coupling on its heavy atoms can change the masses markedly.", "Coordinates of k are in the reciprocal axes of the conventional cell.", "The remaining notes are on the crystal's structure and ground state.", "In our tests on compounds of Rh, Ir, Pd, Pt or Au with oxygen or a halogen, the gap in r²SCAN was typically 30 to 50% narrower than HSE06's, which may itself be too wide."], "caution": "Some of these results are doubtful; see the notes after them.", "structure": {"cell": {"a": 7.088, "b": 9.851, "c": 3.624, "beta": 89.94}, "sites": [["Sr", "4e", 0.25, 0.25, 0], ["Au", "2c", 0, 0, 0.5], ["Au", "2d", 0, 0.5, 0.5], ["O", "4h", 0, 0.2058, 0.5], ["O", "4i", 0.2508, 0, 0.7725]], "relaxed_in": "r²SCAN", "starting_structure": "a calculated one from the Materials Project"}, "values": {"electron_mass_mₑ": 0.64, "electron_masses_by_direction_mₑ": {"at 7° from [101]": 0.36, "along b": 0.7, "at 28° from [10−1]": 2.2}, "electron_density_of_states_mass_mₑ": 1.3, "effective_density_of_conduction_states_at_300_K_per_cm3": 3.8e+19, "conduction_bottom_at": "zone-boundary point k = (0.5, 0.5, 0.5)", "distance_to_the_next_conduction_band_eV": 2.02, "hole_mass_mₑ": 1.6, "hole_masses_by_direction_mₑ": {"along a": 1.0, "along b": 1.6, "along c": 3.2}, "hole_density_of_states_mass_mₑ": 2.4, "effective_density_of_valence_states_at_300_K_per_cm3": 9.2e+19, "valence_top_at": "zone-boundary point k = (0, 1, 0)", "distance_to_the_next_valence_band_eV": 0.42}, "ground_state": {"method": "r²SCAN", "program": "dft", "energy_above_hull_meV_per_atom": 49, "magnetic_order": "none"}, "notes_on_the_results": {"notes": ["HSE06 puts the valence top near k = (0, 0.5, 0.5), so the holes' masses may differ from these."]}, "run_times": {"this_property": ["r²SCAN single point with band energies (8 atoms, 80 k-points, bands at 116 k-points): 16 s on 4 vCPUs (AMD EPYC).", "r²SCAN single point with band energies, 4 runs (8 atoms, 80 k-points): from 8 s (bands at 290 k-points) to 11 s (bands at 320 k-points) on 16 vCPUs (AMD EPYC), summing to 37 s.", "BoltzTraP2, band interpolation and Boltzmann transport (8 atoms, 3 bands, 634 irreducible k-points): 10 s on 4 vCPUs (AMD EPYC).", "Together these used 12 vCPU-minutes."]}}